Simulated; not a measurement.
{"formula": "Na6O(PO4)Cl", "space_group": "F-43m", "property": "band gap", "method": {"name": "HSE06, without phonons or spin–orbit coupling, but for the values that name the coupling", "program": "dft", "known_error": "In our tests on crystals other than halides to which it gave 4 to 6 eV, HSE06 missed 14 measured band gaps by 0.4 eV on average, nearly always too narrow, and 28 edges of absorption by as much, either way."}, "structure": {"cell": {"a": 9.339}, "sites": [["Na", "24f", 0.2361, 0, 0], ["P", "4c", 0.25, 0.25, 0.25], ["O", "4a", 0, 0, 0], ["O", "16e", 0.3459, 0.3459, 0.3459], ["Cl", "4d", 0.75, 0.75, 0.75]], "relaxed_in": "r²SCAN", "starting_structure": "a calculated one, made by putting other elements into a structure from the Materials Project or the Crystallography Open Database and relaxing it with the learned potential PET-OMat"}, "values": {"band_gap_eV": 4.04, "gap_type": "indirect", "valence_top_at": "W", "conduction_bottom_at": "Γ", "least_direct_gap_eV": 4.08, "least_direct_gap_at": "Γ", "band_gap_with_spin_orbit_eV": 4.03}, "ground_state": {"method": "r²SCAN", "program": "dft", "energy_above_hull_meV_per_atom": 28, "band_gap_eV": 3.06, "magnetic_order": "none"}, "notes_on_the_results": {"notes": ["The gap with spin–orbit coupling is HSE06's, less the 0.01 eV that the coupling takes from the gap in r²SCAN on this structure."]}, "run_times": {"this_property": ["HSE06 single point with band energies (13 atoms, 3×3×3 k-mesh, bands at 3 k-points): 18 s on 16 vCPUs (Intel Xeon).", "r²SCAN+SOC single point with band energies (13 atoms, 4×4×4 k-mesh, with a search for the band edges over many further k-points): 18 s on 16 vCPUs (Intel Xeon).", "Together these used 9.6 vCPU-minutes.", "Of these, the runs added for a study of the band edges with spin–orbit coupling (methods run: r²SCAN+SOC) used 4.8 vCPU-minutes.", "A calculation may also rest on runs that weren't added for it."]}}